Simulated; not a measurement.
{"formula": "NbI5", "space_group": "P-1", "property": "a calculation that gave no result", "of": "relaxed structure and ground state", "method": {"name": "AM05", "program": "VASP 6.6.1", "in_general": "The crystal is relaxed with density functional theory in VASP, a plane-wave PAW code, using AM05, a GGA functional, with spin. DFT starts from a learned potential's guess (PET-MAD or PET-OMat) where that lies near the starting structure, and from the starting structure too where the guess goes far. A few collinear magnetic orders are tried wherever a moment survives, and the relaxation keeps the starting symmetry unless such an order lowers it. All this is at 0 K, for perfectly ordered crystals, without zero-point energy, spin–orbit coupling, a Hubbard U or long-range dispersion forces. VASP gives the energies, forces and stresses, and our own optimiser moves the atoms and the cell, with the stress corrected for the finite cutoff."}, "notes": ["Its times may leave out other runs that it had begun."], "structure": {"relaxed_in": null, "starting_structure": "a measured one from the Crystallography Open Database", "before_relaxation": {"space_group": "P-1", "cell": {"a": 6.977, "b": 7.591, "c": 10.322, "alpha": 109.07, "beta": 90.93, "gamma": 116.17}, "sites": [["Nb", "2i", 0.1066, 0.2243, 0.2242], ["I", "2i", 0.0781, 0.8134, 0.5585], ["I", "2i", 0.1271, 0.6116, 0.8508], ["I", "2i", 0.2483, 0.1893, 0.9545], ["I", "2i", 0.3154, 0.0051, 0.2512], ["I", "2i", 0.4618, 0.5921, 0.3364]]}}, "notes_on_the_results": {"notes": ["The electrons did not reach self-consistency."]}, "run_times": {"this_calculation": ["VASP, AM05 single point (12 atoms, 12 k-points, spin-polarised, light settings): 1.8 min on 16 vCPUs (AMD EPYC).", "The learned potential PET-OMat, finite-difference Hessian to precondition DFT's relaxation, 2 runs (12 atoms): 12 to 14 s each on 4 vCPUs (AMD EPYC).", "VASP, AM05 relaxation, unconverged (12 atoms, 24 k-points, 26 steps): 3.0 h on 16 vCPUs (AMD EPYC).", "VASP, AM05 relaxation, with its SCF unconverged, 2 runs (12 atoms, 12 k-points): 41 to 99 min each on 16 vCPUs (AMD EPYC).", "VASP, check of an input that wasn't run, unfinished: 2 s on 16 vCPUs (AMD EPYC).", "Together these used 85 vCPU-hours."]}}